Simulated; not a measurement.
{"formula": "Li2MnF5", "space_group": "C2/c", "property": "relaxed structure and formation energy", "method": {"name": "r²SCAN+U (U = 1.7 eV on Mn)", "program": "dft", "known_error": "On oxides and halides with a U in our tests, it missed measured formation enthalpies by 0.03 eV per atom and volumes by 1% on average. Its competing phases and elements may have used any of our builds. Put on one zero, their energies agreed within 0.13 meV per atom in nine of ten, but about one magnetic run in fifty ended in another state."}, "notes": ["A learned potential took the relaxation's first steps, and DFT finished it. No distortion of lower symmetry was looked for, except any that an order of spins or orbitals brings, so the crystal may be unstable against one.", "The hull is built from a list of measured and predicted phases of these elements, in the same method. Most of those were relaxed by a learned potential and then loosely by DFT, which in a few left the potential's cell as it was.", "The energies of the metals with a U, and of O₂, F₂ and Cl₂, each have a shift that is fitted to measured formation enthalpies.", "In our tests on fluorides of Cr and Co, the method favoured the metal's higher valence by about 0.2 eV per metal atom, which bears on the energy above the hull.", "A label such as F1 counts that element's sites, in the structure's order.", "The formation energy is relative to bcc Li, Mn's fitted energy and F₂'s fitted energy.", "Its gap is called direct or indirect in the zone of the magnetic cell, which is twice as large as the crystal's primitive cell and folds its bands.", "In our tests on five chlorides and bromides, the gap in r²SCAN with a U was up to 1.5 eV too narrow. We have tested no fluoride, whose gap may be several eV too narrow.", "r²SCAN+U can choose the wrong magnetic order, or give one to a crystal that really has none."], "caution": "Some of these results are doubtful; see the notes after them.", "values": {"formation_energy_eV_per_atom": -3.005, "energy_above_hull_meV_per_atom": 0, "band_gap_eV": 2.35, "gap_is_direct": false, "least_direct_gap_eV": 2.37, "density_g_per_cm3": 3.24, "volume_Å3_per_atom": 10.48, "magnetic_order": "antiferromagnetic", "kind_of_order_is_decided_in_this_method": true, "net_moment_μB_per_formula_unit": 0.0, "dimensions_of_bonding": 3, "is_polar": false, "nearest_neighbours_Å": {"Mn–F": 1.86, "Li–F": 1.88}, "neighbours": {"Li": "6 F at 1.88 to 2.27 Å [LiF₆ octahedron, uneven bonds, angles 75 to 108°]", "Mn": "6 F (4 at 1.86 and 2 at 2.13 Å) [MnF₆ octahedron, uneven bonds, angles 84 to 96°]", "F1": "2 Li at 1.99 Å and 2 Mn at 2.13 Å", "F2": "1 Mn at 1.86 Å and 3 Li (1 at 2.02, 1 at 2.20 and 1 at 2.27 Å)", "F3": "1 Mn at 1.86 Å and 2 Li at 1.88 and 1.94 Å"}, "shortest_distances_of_other_pairs_Å": {"Li–Li": 2.71, "Li–Mn": 3.0, "Mn–Mn": 3.68}, "lowest_mixture_of_other_formulas": [{"formula": "LiMnF4", "space_group": "P2_1/c", "share_of_atoms": 0.75, "formation_energy_eV_per_atom": -2.945, "structure_is_by_analogy": true}, {"formula": "LiF", "space_group": "Fm-3m", "share_of_atoms": 0.25, "formation_energy_eV_per_atom": -3.182, "structure_is_from": "the Materials Project"}], "energy_above_that_mixture_meV_per_atom": -1}, "measured": ["Measured at an unlisted temperature: a = 10.016 Å, b = 4.948 Å, c = 7.408 Å and β = 112.19° (Pebler et al., Journal of Solid State Chemistry 71, 87, 1987; COD 1530560). The relaxed volume is 1.3% smaller. In the measured cell, the relaxed fractional coordinates put every atom within 0.08 Å of its measured place.", "Measured: volume 10.62 Å³/atom (diffraction)."], "structure": {"cell": {"a": 9.902, "b": 4.968, "c": 7.365, "beta": 112.19}, "sites": [["Li", "8f", 0.1334, 0.4908, 0.238], ["Mn", "4a", 0, 0, 0], ["F", "4e", 0, 0.7842, 0.25], ["F", "8f", 0.0852, 0.3123, 0.4531], ["F", "8f", 0.1804, 0.1485, 0.148]], "relaxed_in": "r²SCAN+U (U = 1.7 eV on Mn)", "before_relaxation": {"source": "a measured one from the Crystallography Open Database", "space_group": "C2/c", "cell": {"a": 10.016, "b": 4.948, "c": 7.408, "beta": 112.19}, "sites": [["Li", "8f", 0.1385, 0.4908, 0.2493], ["Mn", "4a", 0, 0, 0], ["F", "4e", 0, 0.7902, 0.25], ["F", "8f", 0.0866, 0.3075, 0.4558], ["F", "8f", 0.1772, 0.1516, 0.1456]]}}, "notes_on_the_results": {"notes": ["Through its 6 F, Li shares a face with 1 Li, edges with 1 Li and 2 Mn, and corners with 4 Li (Li–F–Li 121 to 122°) and 3 Mn. Through its 6 F, Mn shares edges with 4 Li, and corners with 6 Li and 2 Mn (Mn–F–Mn 120°).", "Another structure of this formula, one from the Materials Project in space group Cmcm, lies 28 meV per atom above the crystal.", "The relaxed crystal is itself among the listed phases, one from the Materials Project, and the Materials Project or the COD lists a sample in its space group.", "Occupations of the d shells' natural orbitals, out of 1 for each spin, with U = 1.7 eV on Mn: Mn, majority 1.00 × 2, 0.99 × 2, 0.35 and minority 0.22, 0.13, 0.08, 0.06 × 2.", "The electrons with a U may settle in several states, and this is the lowest that a search found in this cell."]}, "run_times": {"relaxation_and_ground_state": ["r²SCAN+U single point, 7 runs (16 atoms, spin-polarised): from 9 s (60 k-points, light settings) to 13 s (100 k-points, light settings) on 4 vCPUs (AMD EPYC), summing to 78 s.", "r²SCAN+U single point, 13 runs (spin-polarised): from 4 s (32 atoms, 36 k-points, light settings) to 36 s (32 atoms, 120 k-points) on 16 vCPUs (AMD EPYC), summing to 2.5 min.", "r²SCAN+U search for the lowest filling of the orbitals, 2 runs (spin-polarised, light settings): 16 s (16 atoms, 15 k-points) and 23 s (32 atoms, 8 k-points) on 4 vCPUs (AMD EPYC).", "r²SCAN+U relaxation (16 atoms, 72 k-points, spin-polarised, 9 steps): 9 s on 16 vCPUs (AMD EPYC).", "r²SCAN+U single point with band energies, 2 runs (32 atoms, 120 k-points, spin-polarised): 38 s (bands at 38 k-points) and 42 s (bands at 115 k-points) on 16 vCPUs (AMD EPYC).", "Together these used 72 vCPU-minutes."]}}